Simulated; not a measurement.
{"formula": "Ba3SrY2Sb2O12", "space_group": "R3", "property": "effective masses", "method": {"name": "r²SCAN without spin–orbit coupling or phonons, as the bare bands' conductivity masses, averaged over each edge's carriers at 300 K", "program": "The DFT code and BoltzTraP2 26.3.1", "known_error": "In our tests against HSE06 with spin–orbit coupling, r²SCAN's mean masses were 8% off for the electrons of 12 semiconductors and 13% off for the holes of nine, which were mostly too light."}, "notes": ["A carrier's mass is the harmonic mean over directions.", "The distance to the next band is the least at one k-point, among the states within 0.1 eV of the edge.", "The calculated cell is nearly 2 copies of a smaller one. That folds the bands, so the next band can be the same one, brought from another wavevector.", "The remaining notes are on the crystal's structure and ground state.", "The gap in r²SCAN is typically 20 to 30% too narrow, by our tests."], "structure": {"cell": {"a": 5.944, "c": 28.988}, "sites": [["Ba", "3a", 0, 0, 0], ["Ba", "3a", 0, 0, 0.2497], ["Ba", "3a", 0, 0, 0.4997], ["Sr", "3a", 0, 0, 0.7484], ["Y", "3a", 0, 0, 0.3754], ["Y", "3a", 0, 0, 0.874], ["Sb", "3a", 0, 0, 0.1241], ["Sb", "3a", 0, 0, 0.6252], ["O", "9b", 0.0187, 0.5349, 0.2522], ["O", "9b", 0.0213, 0.5629, 0.7515], ["O", "9b", 0.1404, 0.3517, 0.8301], ["O", "9b", 0.1499, 0.3545, 0.3319]], "relaxed_in": "r²SCAN", "starting_structure": "a calculated one from the Materials Project"}, "values": {"electron_mass_mₑ": 0.45, "electron_masses_by_direction_mₑ": {"in the ab plane": 0.46, "along c": 0.44}, "electron_density_of_states_mass_mₑ": 0.44, "effective_density_of_conduction_states_at_300_K_per_cm3": 7.4e+18, "distance_to_the_next_conduction_band_eV": 0.89, "hole_mass_mₑ": 2.6, "hole_masses_by_direction_mₑ": {"in the ab plane": 2.6, "along c": 2.6}, "hole_density_of_states_mass_mₑ": 9.7, "effective_density_of_valence_states_at_300_K_per_cm3": 7.6e+20, "distance_to_the_next_valence_band_eV": 0.0}, "ground_state": {"method": "r²SCAN", "program": "dft", "energy_above_hull_meV_per_atom": 9, "magnetic_order": "none"}, "notes_on_the_results": {"notes": ["The remaining notes are on the crystal's structure and ground state.", "The crystal's relaxation began in space group P1 with 20 atoms in the primitive cell, and ended within 0.03 Å of the higher symmetry of space group R3."]}, "run_times": {"this_property": ["r²SCAN single point with band energies, 5 runs (20 atoms, 32 k-points): from 30 s (bands at 99 k-points) to 61 s (bands at 320 k-points) on 16 vCPUs (AMD EPYC), summing to 3.7 min.", "BoltzTraP2, band interpolation and Boltzmann transport (20 atoms, 7 bands, 636 irreducible k-points): 15 s on 4 vCPUs (AMD EPYC).", "Together these used 61 vCPU-minutes."]}}